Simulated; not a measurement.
{"property": "capture of carriers at a defect's level", "host": "α-quartz SiO₂", "formula": "SiO2", "space_group": "P3_221", "defect": "Se on a site of O", "symbol": "Se_O", "level": "(-1/-2)", "method": "Every value is calculated by DFT, and not measured, in our plane-wave PAW DFT code. Each is under its method's name: the screened hybrid HSE06; DD-r²SCAN, which is r²SCAN with a share of 1/ε∞ = 0.417 of unscreened exact exchange; the middle-range hybrid HISS; or plain r²SCAN, whose gap is too narrow. The cell has 144 sites, on r²SCAN's lattice, with one mean-value k-point and smooth cutoffs centred on 510 eV (HSE06 and HISS) and 540 eV (DD-r²SCAN and r²SCAN). Each charge's start came from a search of many sites, shapes and spins in r²SCAN and HSE06. HSE06 relaxed those starts. To find two states that a downhill path joins, one charge's structure is then given the other charge and relaxed. Each method relaxed both states at those spins, and followed each along the line through the minima, with closed shells kept unpolarised. Lower electronic states were searched for at both minima's structures, and not at the other points. The points take a looser SCF tolerance than the default, which moved a test's energy by under 0.2 meV. Where the carrier leaves its orbital on the defect, the difference of the two curves is extended as a straight line. Levels have Kumagai and Oba's correction (Phys. Rev. B 89, 195205), and count from that method's own band edges. The ions beyond the cell are added, as a second vibration that a point charge displaces, to the relaxation energies, Huang–Rhys factors, light, barriers and cross-sections. Cross-sections follow Alkauskas, Yan and Van de Walle (Phys. Rev. B 90, 075202), on each method's anharmonic curves. All take HSE06's electron–phonon coupling with the bands within 26 meV of the edge, uncorrected for the cell's charge, and a point charge's Sommerfeld factor at HSE06's harmonic mean mass. That analysis is by our own code. There is no spin–orbit coupling, dispersion term, vibrational entropy or narrowing of the gap by vibrations.", "lab_check": {"result": "This kind missed most of the marks that were set before it was compared with measurements. Only its levels passed. The figures are HSE06's, mostly for Si, Ge and GaN, and no gate oxide or silicon nitride was checked.", "levels": "Passed in HSE06 and DD-r²SCAN, and missed in the other two. 55 of 57 were found, and missed by 0.13 eV on average (10% of the gap), and by up to 0.67. DD-r²SCAN's missed by 0.13, HISS's by 0.18 and r²SCAN's by 0.28. Differences within a host missed by 0.14 eV, which is 90% of their mean size, though those over 0.2 eV had the right sign in 93% of pairs. The only three in oxides (Ga₂O₃ and ZnO) were all about 0.4 eV too shallow (34 to 71% of their depth). HSE06's gaps of GaN and AlN are 8% too narrow, and the other hybrids' 5 to 16% too wide. Oxides' gaps may be further off.", "relaxation_energies": "Missed. 20 were too large by 0.17 eV on average (53% of the measured mean), as an offset and not a factor, and the other hybrids' were larger still. In GaN about 0.07 eV of that comes from how the measured ones are defined. Changes within a host were good to 28%, and those over 0.1 eV had the right sign in 96% of pairs. Ten phonon energies were 37% too low, largely as they leave out the ions beyond the cell.", "light": "Missed. All 16 energies were too low, by 0.45 eV on average (17%; DD-r²SCAN's missed by 12% and HISS's by 11%) and by up to 1.3 in ZnO, though changes over 0.2 eV within a host all had the right sign. Ten widths in GaN were within 11% on average, but their order was unreliable.", "cross_sections": "Missed badly. 30 of 44 got a value. The 16 that release under three times their relaxation energy were off by a median factor of 10, and by up to 10⁵. The other 14 were off by a median factor of about 6,000, and by up to 10¹⁰ or more, nearly all too low, as were all 7 at attractive centres.", "barriers": "Missed. The cross-sections' own had a value for only 11, which missed by 0.02 eV on average, or as much as their size. Of the 16 classical barriers on the curves, 8 were under 0.1 eV, and the rest were 0.12 to 2.3 eV. So a high barrier or a small cross-section here doesn't show that the real capture is slow."}, "known_error": "A random sample, of 69 levels of 25 defects, was repeated in HSE06 in a cell about twice as large, at one k-point. In gaps over 2 eV the levels moved by 0.3% of the gap on average, the relaxation energies by 1.5% of their mean and the barriers by 5% of theirs. In narrower gaps those were 1.3%, 7% and 27%, the last mostly in a few cases. Cross-sections typically moved under twofold, but at worst by over 10⁵ (in Ge). By the later, fuller set of those repeats, about one in nine distances between the minima, and one in seven Huang–Rhys factors, moved by 10% or more. Searching 26 crossings in all coordinates changed their barriers by about 20% of their mean, and lowered 5 by over 0.1 eV. In a small cell, VASP's HSE06 repeated 172 sums of the two relaxation energies to 0.3% of their mean in the wider gaps, and to 0.5% in the narrower. In one more it ended in another electronic state, and was 55% higher. A barrier that rests on an extended curve is rough. Searching 47 defects again, with three times the random moves, found a state that was over 0.1 eV lower at 5 of their 154 stable charges (3%), all in oxides.", "definitions": "Q is the mass-weighted distance along the straight line from the higher charge's minimum (x = 0) to the lower's (x = 1). A charge's relaxation energy is its energy at the other's structure above its own minimum. Its phonon energy is from the cell's curvature along Q about that minimum, and its Huang–Rhys factor counts the phonons in its relaxation. A barrier on the curves is the least classical energy at which the two states meet, with the carrier at its band's edge. Tunnelling or a crossing off the line can make a real activation energy far lower, and a repulsive centre's field adds to it. Marcus's is (released − λ)²/4λ, for the mean relaxation energy λ, where the two are within twofold. A capture is inverted if it releases more than the final charge's relaxation energy. Light's energies are vertical ones, between the level and that band's edge. They're given where they lie in the gap and both charges keep the carrier on the defect, and don't show that it glows. A width is at half height, for a Gaussian. It takes one vibration along the line for all those in the cell, and so is narrower than they would give wherever soft and stiff ones both take part. A cross-section is for direct capture by many phonons alone, into one final structure, and is the coefficient over √(3kT/m), with the density-of-states mass. It leaves out capture through excited or hydrogen-like states, other vibrations, Auger capture and light, so a real one can be far larger. The carrier is taken to be in its band, though many oxides trap holes by themselves. A host's atom between the sites, with an empty site beside it, has sometimes just swung aside by about 1 Å, with its bonds whole. A small v is a vacancy.", "notes_with_values_in_HSE06_unless_they_name_another_method": ["Some of these results are doubtful; see the notes after them."], "band_gap_eV": {"HSE06": 7.82, "DD-r²SCAN": 10.58, "HISS": 8.97, "r²SCAN": 6.61}, "level_above_valence_band_eV": {"HSE06": 7.43, "DD-r²SCAN": 9.54, "HISS": 8.35, "r²SCAN": 6.7}, "distance_between_the_minima_u½Å": {"HSE06": 17.16, "DD-r²SCAN": 17.22, "HISS": 17.88, "r²SCAN": 17.1}, "longest_move_of_an_atom_Å": {"HSE06": 1.51, "DD-r²SCAN": 1.21, "HISS": 1.24, "r²SCAN": 1.52}, "part_of_each_relaxation_energy_from_ions_beyond_the_cell_eV": 0.33, "states": [{"charge": -1, "net_spin_μB": 1, "structure_in_HSE06": "One Se lies 0.93 Å from a 2-fold site of O, with 2 Si at 2.15 to 2.44 Å.", "relaxation_energy_eV": {"HSE06": 3.24, "DD-r²SCAN": 3.29, "HISS": 3.24, "r²SCAN": 3.24}, "phonon_energy_meV": {"HSE06": 18, "DD-r²SCAN": 20, "HISS": 21, "r²SCAN": 18}, "Huang_Rhys_factor": {"HSE06": 160.0, "DD-r²SCAN": 150.0, "HISS": 140.0, "r²SCAN": 160.0}}, {"charge": -2, "net_spin_μB": 0, "structure_in_HSE06": "One O lies between the sites, with 2 Si at 1.65 to 1.74 Å. One Se lies between the sites, with 3 Si at 2.23 to 2.75 Å and 2 O at 2.67 to 2.81 Å. A 2-fold site of O is empty, 3.22 Å from the O and 2.28 Å from the Se. A 2-fold site of O is empty, 1.46 Å from the O and 1.26 Å from the Se. The two empty sites are 2.62 Å apart. Those two atoms are 2.67 Å apart. Of the host's other atoms, these have drawn together: Si–Si from 3.06 to 2.54 Å.", "relaxation_energy_eV": {"HSE06": 1.79, "DD-r²SCAN": 1.9, "HISS": 1.96, "r²SCAN": 1.46}, "phonon_energy_meV": {"HSE06": 21, "DD-r²SCAN": 21, "HISS": 22, "r²SCAN": 20}, "Huang_Rhys_factor": {"HSE06": 72.0, "DD-r²SCAN": 76.0, "HISS": 75.0, "r²SCAN": 59.0}}], "electron_capture": {"reaction": "Se_O(-1) + e⁻ → Se_O(-2)", "centre": "repulsive", "energy_released_eV": {"HSE06": 0.39, "DD-r²SCAN": 1.04, "HISS": 0.62, "r²SCAN": -0.09}, "Marcus's_barrier_eV": {"HSE06": 0.45, "DD-r²SCAN": 0.23, "HISS": 0.38}, "absorbed_light_that_frees_the_carrier_eV": {"HSE06": 3.64, "DD-r²SCAN": 4.33, "HISS": 3.86, "r²SCAN": 3.15}, "doubts_on_the_cross_section": "A point charge overstates the repulsion of so heavy or weakly screened a carrier.", "direct_multiphonon_cross_section_at_300_K_cm²": {"HSE06": "under 1e-24", "r²SCAN": "under 1e-24"}, "in_HSE06": {"coupling_eV_per_u½Å": 0.023, "coupling_taken_at": "Se_O(-2)", "Sommerfeld_factor_at_300_K": 3.5e-05}}, "hole_capture": {"reaction": "Se_O(-2) + h⁺ → Se_O(-1)", "centre": "attractive", "energy_released_eV": {"HSE06": 7.43, "DD-r²SCAN": 9.54, "HISS": 8.35, "r²SCAN": 6.7}, "barrier_rests_on_an_extended_curve_in": "DD-r²SCAN and HISS", "barrier_on_the_curves_eV": {"HSE06": "not found, as the level stops moving", "DD-r²SCAN": "over 2.5", "HISS": "over 2.5", "r²SCAN": "not found, as the level stops moving"}, "Marcus's_barrier_eV": {"HSE06": 2.39, "DD-r²SCAN": "over 2.5", "HISS": "over 2.5"}, "emitted_light_eV": {"HSE06": 4.19, "DD-r²SCAN": 6.25, "HISS": 5.11, "r²SCAN": 3.46}, "its_width_at_0_K_eV": {"HSE06": 0.51, "DD-r²SCAN": 0.52, "HISS": 0.51, "r²SCAN": 0.51}, "no_cross_section": "The curves give none."}, "agreement_between_methods": {"the_level_lies": {"in the gap's upper half": "HSE06, DD-r²SCAN and HISS", "outside the gap": "r²SCAN"}, "the_lower_barrier_on_the_curves_is": {"the electron's": "DD-r²SCAN and HISS"}, "the_electron's_capture_is": {"not inverted": "HSE06, DD-r²SCAN, HISS and r²SCAN"}, "the_hole's_capture_is": {"inverted": "HSE06, DD-r²SCAN, HISS and r²SCAN"}, "range_of_λ_among_the_hybrids_as_percent_of_its_mean": 3}, "atoms_in_HSE06": {"orbital_that_takes_the_carrier": "By Löwdin's projections at x = 0.5 and one k-point, which can make like atoms differ, it has 44% on Si2 (mostly s), 30% on Se1 (mostly p) and 6% on O3 (mostly p), and 1% on the half of the atoms that is furthest from the defect.", "bonds_and_near_distances_that_change_most_Å_from_-1_to_-2": ["Si4–Se1 4.046 → 2.473", "Si2–Se1 2.438 → 3.377", "Si3–Se1 3.611 → 2.754", "Si2–Si1 3.370 → 2.541", "Si1–O1 1.617 → 1.744", "O4–Si4 1.606 → 1.703"], "columns": "atom | place at x = 0, in Å from the defect's middle | move to x = 1, in Å | moments at x = 0 and 1, in μB | Bader charges likewise", "nearest_atoms": ["Se1 | 0.00 0.00 0.00 | -1.05 0.97 -0.48 | 0.24 0.00 | -1.19 -1.27", "Si1 | -1.78 -1.14 -0.40 | 0.30 -0.06 0.18 | 0.04 0.00 | 3.16 2.95", "Si2 | 0.90 -1.62 1.58 | -0.34 0.20 -0.31 | 0.43 0.00 | 2.38 1.98", "O1 | -2.78 -0.05 -1.06 | 0.10 -0.85 -0.38 | 0.00 0.00 | -1.69 -1.67", "O2 | -1.62 -2.37 -1.45 | 0.61 -0.22 0.47 | 0.00 0.00 | -1.68 -1.69", "Si3 | -1.52 2.96 1.40 | 0.11 -0.08 0.07 | 0.00 0.00 | 3.35 3.32", "O3 | 0.87 -3.01 2.54 | -0.33 0.22 -0.32 | 0.11 0.00 | -1.69 -1.68", "Si4 | -3.25 0.91 -2.23 | 0.31 -0.30 0.20 | 0.00 0.00 | 3.35 3.24", "O4 | -4.18 0.02 -3.19 | 0.04 0.02 0.09 | 0.00 0.00 | -1.67 -1.66"]}, "curves_in_HSE06": {"columns": "x | Q in u½Å | the cell's energy in eV above its own minimum, of Se_O(-1) | of Se_O(-2). Brackets mark a point that the curve leaves out, as one charge's electrons are changing their state there or before it, and a dash one that wasn't obtained.", "points": ["-0.40 | -6.93 | 2.601 | (4.340)", "-0.30 | -5.21 | 1.414 | (3.156)", "-0.21 | -3.55 | 0.621 | (2.324)", "-0.12 | -1.98 | 0.181 | (1.810)", "0.00 | 0.00 | 0.000 | 1.462", "0.10 | 1.72 | 0.111 | 1.344", "0.20 | 3.43 | 0.393 | 1.314", "0.30 | 5.15 | 0.769 | 1.306", "0.40 | 6.86 | 1.168 | 1.268", "0.50 | 8.58 | 1.538 | 1.165", "0.60 | 10.30 | 1.851 | 0.980", "0.70 | 12.01 | 2.108 | 0.716", "0.80 | 13.73 | 2.331 | 0.407", "0.90 | 15.45 | 2.575 | 0.128", "1.00 | 17.16 | 2.912 | 0.000", "1.11 | 19.07 | (3.471) | 0.229", "1.18 | 20.17 | (3.933) | 0.625", "1.25 | 21.51 | – | 1.421", "1.33 | 22.84 | – | 2.615"]}, "host_crystal": {"primitive_cell_Å": ["4.9192 0.0000 0.0000", "-2.4596 4.2602 0.0000", "0.0000 0.0000 5.4160"], "supercell_matrix": [[-2, 1, 0], [-2, -3, 0], [2, 1, 2]], "nearest_image_Å": 13, "means_over_directions_in_r²SCAN": {"optical_permittivity": 2.4, "static_permittivity": 4.5, "mean_longitudinal_optical_phonon_meV": 124}, "masses_of_one_band_and_valley_in_HSE06": {"electron": {"density_of_states": 0.49, "harmonic_mean": 0.49}, "hole": {"density_of_states": 4.2, "harmonic_mean": 3.0}}}, "notes_on_the_results": {"notes_with_values_in_HSE06_unless_they_name_another_method": ["Se_O(-1) is never the lowest charge (a negative U), by at least 0.62 eV: 0 and -2 are equal at 7.36 eV from the valence band's edge.", "This Se_O(-2) lies 0.69 eV above the lowest that was found at that charge, and so is metastable. The level between the two charges' lowest states is at 6.74 eV from the valence band's edge.", "In Se_O(-2), Se has left its site.", "At the other charge's structure Se_O(-2) has a lower electronic state than the one whose values are given: by 0.05 eV in r²SCAN (net spin 0 μB).", "In HSE06 and r²SCAN the level stops moving along the line before it reaches the valence band. An excited state, which an extended curve may follow, or other motions could still take it there, so this doesn't show that holes are captured slowly.", "In HSE06, DD-r²SCAN, HISS and r²SCAN an atom moves by over 0.6 Å, so one straight vibration describes the change only roughly.", "In DD-r²SCAN and HISS an atom ended over 0.25 Å from its start, so the values are for another structure than HSE06's.", "In r²SCAN the level lies outside the gap, so one of the two charges would give up its carrier to a band.", "In r²SCAN the relaxation energy of Se_O(-2) is from a calculated point that the curves leave out, where the carrier has partly spread. The extended curve passes above it, at 1.62 eV, since the spreading lowers that point and the extension can overshoot.", "A level that involves a strongly relaxed state can depend on the cell. "]}, "run_times": ["HSE06 relaxation and search for lower electronic states in our DFT code, 4 runs (144 atoms): 19 to 38 s each on one H100.", "HSE06 in our DFT code: both charges' relaxations, the points of both curves, and the searches for lower electronic states (144 atoms): 169 s on one H100.", "HSE06 relaxation of the perfect supercell, and band edges in the primitive cell, in our DFT code (144 atoms): 15 s on one H200.", "HSE06 electron–phonon couplings with the band edges in our DFT code (144 atoms): 110 s on one H100.", "DD-r²SCAN in our DFT code: both charges' relaxations, the points of both curves, and the searches for lower electronic states (144 atoms): 288 s on one H100.", "DD-r²SCAN relaxation of the perfect supercell, and band edges in the primitive cell, in our DFT code (144 atoms): 14 s on one H200.", "HISS in our DFT code: both charges' relaxations, the points of both curves, and the searches for lower electronic states (144 atoms): 350 s on one H100.", "HISS relaxation of the perfect supercell, and band edges in the primitive cell, in our DFT code (144 atoms): 24 s on one H200.", "r²SCAN in our DFT code: both charges' relaxations, the points of both curves, and the searches for lower electronic states (144 atoms): 863 s on 32 vCPUs (AMD EPYC).", "r²SCAN relaxation of the perfect supercell, and band edges in the primitive cell, in our DFT code (144 atoms): 10 s on 32 vCPUs (AMD EPYC)."]}